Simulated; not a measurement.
{"formula": "MgMoNi14", "space_group": "P4/mmm", "property": "orbital make-up of the electronic states", "method": {"name": "r²SCAN, with Löwdin's projections of the states", "program": "our DFT code", "known_error": "In our tests on 61 crystals, our DFT code and VASP agreed within 0.05 eV on a centre and 1 point on a share nine times in ten, but another choice of orbitals often changes a share by 10 to 60% of itself, and typically moves a centre by 0.1 eV, or by 0.3 for an early metal's d and 0.7 for a metal's p."}, "notes": ["Our DFT code projects the states on free atoms' orbitals, made orthogonal by Löwdin's method, and our own script averages over energy, so counts and shares are approximate.", "A shell's centre is the mean energy of the middle 80% of its filled states, over all its element's atoms, and its marks are the means around their 10% and 90% points. Its count includes its share of the bonds, so a formally empty shell has one too.", "Energies are from the Fermi level, and states are counted down to −12 eV, or −17 for Mo 4d. A shell may have gaps between its marks, so its centre is a mean and needn't be a level. Weight in a distant band can pull a mark far out, and the centre too.", "Densities of states are of both spins, and are converged to about 5%, except beside narrow peaks and in dips. Those at the Fermi level are averaged over about 0.1 eV, so beside a steep edge they take in its tail.", "The rest of the states lies in shells that aren't named, such as most elements' outer s, or in no orbital, as between the atoms. Most metals' empty p shells aren't projected on, so their neighbours' counts and shares take in part of that weight.", "The remaining notes are on the crystal's structure and ground state.", "r²SCAN can give a metal moments that are too large, or that the real one lacks, and can choose the wrong order."], "values": {"filled_shells": {"Mo 4d": {"electrons_per_atom": 5.4, "centre_eV": -3.48, "lower_mark_eV": -5.2, "upper_mark_eV": -0.8}, "Ni 3d": {"electrons_per_atom": 8.8, "centre_eV": -2.22, "lower_mark_eV": -4.1, "upper_mark_eV": -0.7}}, "states_at_the_fermi_level_per_eV_per_atom": 0.94, "mean_states_per_eV_per_atom_in_ranges_from_the_fermi_level": {"−1.5 to 0 eV": 1.74, "−0.3 to 0 eV": 0.93, "0 to 0.3 eV": 1.03, "0 to 1.5 eV": 0.69}, "shares_at_the_fermi_level_percent": {"Ni 3d": 89, "Mo 4d": 5, "the rest": 6}, "states_at_the_fermi_level_per_eV_per_atom_of_its_element": {"Mo 4d": 0.81, "Ni 3d": 0.96}}, "structure": {"cell": {"a": 5.001, "c": 7.072}, "sites": [["Mg", "1a", 0, 0, 0], ["Mo", "1c", 0.5, 0.5, 0], ["Ni", "1b", 0, 0, 0.5], ["Ni", "1d", 0.5, 0.5, 0.5], ["Ni", "2e", 0, 0.5, 0.5], ["Ni", "2f", 0, 0.5, 0], ["Ni", "8r", 0.2523, 0.2523, 0.2586]], "relaxed_in": "r²SCAN", "starting_structure": "a calculated one from the Alexandria database"}, "ground_state": {"method": "r²SCAN", "program": "our DFT code", "energy_above_hull_meV_per_atom": 39, "magnetic_order": "ferromagnetic"}, "notes_on_the_results": {"notes": ["Within 1.5 eV of the Fermi level the density of states, per eV and atom and averaged over about 0.1 eV, is highest (2.83) at the lower end of that range. Within 1.5 eV of the Fermi level it is lowest (0.37) at the upper end of that range."]}, "run_times": {"this_property": ["Our DFT code, r²SCAN single point with density of states (16 atoms, 245 k-points, 1,690-point k-mesh for the density of states, spin-polarised): 71 s on 16 vCPUs (Intel Xeon)."]}}